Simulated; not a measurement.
{"formula": "Tl3Nd2DyS6", "space_group": "C2/m", "property": "band gap", "method": {"name": "HSE06, without phonons or spin–orbit coupling, but for the values that name the coupling", "program": "our DFT code", "known_error": "In our tests on six semiconductors with 4f electrons in the core, HSE06's gap was narrower than the measured one, mostly an edge of absorption, by 0.35 eV on average and by up to 0.6."}, "notes": ["Real 4f levels can lie within the gap, and absorb light below it.", "Coordinates of k are in the reciprocal axes of the conventional cell.", "The remaining notes are on the crystal's structure and ground state.", "Nd and Dy are calculated as trivalent, with their 4f electrons held in the core, so those moments and levels are left out. Their PAW files are pslibrary's, regenerated with an added f projector that was set by agreement with VASP.", "The ground state's values with spin–orbit coupling are our DFT code's without it, plus the changes that VASP finds in r²SCAN, since our DFT code can't add it with our PAW files that hold 4f electrons in the core."], "values": {"band_gap_eV": 2.18, "gap_type": "indirect", "valence_top_at": "zone-boundary point k = (0, 0, 0.5)", "conduction_bottom_at": "zone-boundary point k = (0.5, 0.5, −0.5)", "least_direct_gap_eV": 2.67, "least_direct_gap_at": "zone-boundary point k = (0, 0, 0.5)", "band_gap_with_spin_orbit_eV": 2.17, "least_direct_gap_with_spin_orbit_eV": 2.5}, "structure": {"cell": {"a": 7.089, "b": 12.275, "c": 7.803, "beta": 107.61}, "sites": [["Tl", "2a", 0, 0, 0], ["Tl", "4g", 0, 0.3322, 0], ["Nd", "4h", 0, 0.1666, 0.5], ["Dy", "2d", 0, 0.5, 0.5], ["S", "4i", 0.2449, 0, 0.7064], ["S", "8j", 0.2301, 0.3381, 0.704]], "relaxed_in": "r²SCAN+rVV10", "starting_structure": "a calculated one from the Alexandria database"}, "ground_state": {"method": "r²SCAN+rVV10", "program": "our DFT code", "energy_above_hull_meV_per_atom": 3, "band_gap_eV": 1.77, "band_gap_with_spin_orbit_eV": 1.75, "magnetic_order_without_4f_moments": "none"}, "notes_on_the_results": {"notes": ["The gap with spin–orbit coupling is HSE06's, less the 0.01 eV that the coupling takes from the gap in VASP's r²SCAN on this structure. That is only an estimate. The least direct gap with it is estimated in the same way. The coupling can't be added in our DFT code, since our PAW files with 4f electrons in the core are only scalar-relativistic."]}, "run_times": {"this_property": ["Our DFT code, HSE06 single point with band energies (12 atoms, 30 k-points, bands at 7 k-points): 4.1 min on 16 vCPUs (Intel Xeon)."]}}